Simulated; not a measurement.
{"formula": "AsS2", "space_group": "C2", "property": "refractive index and optical absorption", "method": {"name": "r²SCAN+rVV10 by independent particles, moved to HSE06's gap, without excitons, local fields, phonons or spin–orbit coupling", "program": "dft", "known_error": "In our tests on 54 crystals with direct gaps over 1.2 eV, it missed the refractive index measured below the gap by 3% on average, while Abbe numbers were about a quarter too high, and absorption near the edge was often only half the measured."}, "notes": ["Local fields would lower the index and the absorption most for light polarised perpendicular to its layers. In our tests on four layered semiconductors, that index less the one within the layers was 0.2 to 0.6 too high, so a large birefringence may be half the real one, and a small one many times too small or of the wrong sign.", "The onsets share the error of HSE06's gap. In our tests on 150 semiconductors to which it gave 1 to 4 eV, HSE06 missed the measured gap by 0.3 eV on average, and was up to about 1 eV too narrow in ionic ones.", "Coordinates of k are in the reciprocal axes of the conventional cell.", "The remaining notes are on the crystal's structure and ground state.", "The gap in r²SCAN+rVV10 is typically 20 to 30% too narrow, by our tests."], "caution": "Some of these results are doubtful; see the notes after them.", "structure": {"cell": {"a": 14.36, "b": 4.114, "c": 11.344, "beta": 122.79}, "sites": [["As", "4c", 0.1321, 0, 0.4415], ["As", "4c", 0.1837, 0.9013, 0.0598], ["S", "4c", 0.031, 0.2404, 0.9368], ["S", "4c", 0.0848, 0.3411, 0.5635], ["S", "4c", 0.1711, 0.7656, 0.8589], ["S", "4c", 0.207, 0.3655, 0.3583]], "relaxed_in": "r²SCAN+rVV10", "starting_structure": "a calculated one from the Open Quantum Materials Database"}, "values": {"refractive_index_at_long_wavelengths": 2.72, "electronic_permittivity": 7.39, "refractive_index_at_589_nm": 2.96, "refractive_index_at_589_nm_by_polarisation": {"perpendicular to the ab plane": 2.67, "along b": 2.95, "along a": 3.23}, "birefringence_at_long_wavelengths": 0.428, "birefringence_at_589_nm": 0.558, "abbe_number": null, "onset_of_direct_absorption_at_1_per_μm_eV": 2.83, "onset_above_band_gap_eV": 0.32, "onset_of_direct_absorption_at_10_per_μm_eV": 3.2, "direct_absorption_at_589_nm_per_μm": 0, "efficiency_of_an_ideal_solar_cell_0.5_μm_thick_by_direct_absorption_percent": 5.7}, "ground_state": {"method": "r²SCAN+rVV10", "program": "dft", "energy_above_hull_meV_per_atom": 16, "magnetic_order": "none"}, "notes_on_the_results": {"notes": ["Every transition is moved up by 0.65 eV, which makes the least direct gap 2.83 eV, as in HSE06. The band gap in HSE06 is 2.51 eV, and without phonons nothing is absorbed between the two.", "The transition across r²SCAN+rVV10's least direct gap, at a point near k = (0.83, 0.2, −0.33), is weak: its Kane energy 2|p|²/m is 0.76 eV, as a mean over polarisations. The first transition at that point whose mean Kane energy is 1 eV or more lies 0.90 eV higher.", "Some polarisation reaches 1 per μm at 2.83 eV, and at 2.99 eV all of them do, a spread of 0.17 eV. The first polarisation lies along b and the last at 59° from c, 90° apart.", "Up to 10 eV, the mean ε₂, smoothed, has a peak of 12 at 4.8 eV.", "The mean index rises by 0.2414 from 656 to 486 nm, for an Abbe number of 8.1, which doesn't count, since with phonons the crystal would absorb some of that light across its indirect gap.", "Sunlight (AM1.5G) offers 6.1 mA/cm² above the band gap of 2.51 eV, of which a film 500 nm thick on a mirror, with no reflection at its front, absorbs 2.9 by direct transitions. With only the radiative loss of a perfect absorber with that gap, a film's efficiency would be 5.7%. With so indirect a gap a real film also absorbs with a phonon's help, as silicon does, and could be far more efficient."]}, "run_times": {"this_property": ["HSE06 single point with band energies (12 atoms, 36 k-points, bands at 5 k-points): 33 s on 16 vCPUs (AMD EPYC).", "r²SCAN+rVV10 single point with independent-particle optics, 2 runs (12 atoms, 81 k-points): 35 s (1 k-point for the optics, 21 empty bands) and 5.7 min (53 empty bands) on 4 vCPUs (AMD EPYC).", "Together these used 34 vCPU-minutes."]}}